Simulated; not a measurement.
{"formula": "Cd2GeSiP4", "space_group": "I-4", "property": "surface energy and band edges", "of": {"face": "(1 0 1)", "terminations": ["half a plane of P, with Cd at 0.68 Å beneath it as cut", "half a plane of P, with Cd at 0.58 Å beneath it as cut"]}, "method": {"name": "r²SCAN on a slab, with HSE06 for the band edges that are marked so", "program": "dft", "known_error": "In our tests on ten faces, ionisation energies were on average 0.4 eV off in HSE06 and 0.8 in r²SCAN, and up to 1.1 and 1.7 too low (MgO), and seven faces' affinities 0.3 and 0.4 eV off on average, and up to 0.9 and 1.2; the surface energy is untested."}, "notes": ["The band edges are the crystal's own, and leave out the face's states in the gap, which either side may hold.", "The cut leaves half of one plane on each side, and a face that ends in a whole plane can have very different values.", "The cut breaks 8.7 Cd–P (2.56 to 2.57 Å), 1.4 Ge–P (2.34 Å) and 1.4 Si–P (2.26 Å) bonds per nm², for the two new faces together.", "The slab's two sides differ, so its energy and stress are their means, and any pair of numbers is in the order of the terminations.", "The slab is bare and stoichiometric. A learned potential (PET-OMat) chose its cut and starting positions, from which r²SCAN relaxed it, with its middle held. A reconstruction may have been missed.", "The remaining notes are on the crystal's structure and ground state.", "The gap in r²SCAN is typically 20 to 30% too narrow, by our tests."], "caution": "Some of these results are doubtful; see the notes after them.", "structure": {"cell": {"a": 5.728, "c": 10.65}, "sites": [["Cd", "2a", 0, 0, 0], ["Cd", "2c", 0, 0.5, 0.25], ["Ge", "2b", 0, 0, 0.5], ["Si", "2d", 0, 0.5, 0.75], ["P", "8g", 0.2101, 0.2561, 0.628]], "relaxed_in": "r²SCAN", "starting_structure": "a calculated one from the Open Quantum Materials Database", "slab": {"atoms": 64, "thickness_A": 20.2, "surface_cell": {"a": 6.69, "b": 10.51, "gamma": 99.8}}}, "values": {"mean_surface_energy_J_per_m2": 0.89, "ionisation_energy_eV": [4.97, 5.48], "electron_affinity_eV": [3.36, 3.86], "ionisation_energy_hse06_eV": [5.17, 5.73], "electron_affinity_hse06_eV": [3.09, 3.65], "filled_surface_states_above_valence_top_eV": 0.23, "empty_surface_states_below_conduction_bottom_eV": 0.93, "mean_tensile_surface_stress_averaged_over_directions_N_per_m": 1.5, "outer_atoms_move_out_from_slab_middle_A": [{"P": -0.39}, {"P": 0.16}]}, "ground_state": {"method": "r²SCAN", "program": "dft", "energy_above_hull_meV_per_atom": 0, "magnetic_order": "none"}, "notes_on_the_results": {"notes": ["Relaxing forms new P–P bonds of 2.27 Å.", "It moves Cd atoms by up to 1.6 Å, so the values are of a face that has rearranged, and may no longer end as it was cut.", "Another cut of this face, which the learned potential puts about as low or lower, wasn't calculated to the end or failed a check."]}, "run_times": {"this_property": ["The learned potential PET-OMat, first guess at the structure, which DFT may not use (8 atoms): 7 s on 4 vCPUs (AMD EPYC).", "The learned potential PET-OMat, screening and relaxations of candidate slabs, 3 runs (at most 128 atoms): from 52 s (1 face) to 4.3 min (14 faces) on 16 vCPUs, summing to 6.1 min.", "r²SCAN single point, 26 runs: from 12 s (16 atoms, 105 k-points) to 4.5 min (64 atoms, 54 k-points, cell with vacuum) on 16 vCPUs, summing to 24 min.", "r²SCAN single point, 9 runs: from 12 s (8 atoms, 60 k-points) to 50 s (48 atoms, 4 k-points, cell with vacuum) on 4 vCPUs, summing to 3.6 min.", "r²SCAN relaxation in a fixed cell, 8 runs (cell with vacuum): from 17 s (24 atoms, 9 k-points, 5 steps) to 2.1 min (64 atoms, 12 k-points, 8 steps) on 16 vCPUs (AMD EPYC), summing to 7.0 min.", "r²SCAN single point with band energies, 4 runs (cell with vacuum): from 64 s (40 atoms, 9 k-points, bands at 20 k-points) to 4.5 min (64 atoms, 16 k-points, bands at 20 k-points) on 16 vCPUs, summing to 9.9 min.", "r²SCAN single point with band energies (8 atoms, 4×4×4 k-mesh, bands at 1 k-point): 9 s on 4 vCPUs (AMD EPYC).", "HSE06 single point with band energies (8 atoms, 4×4×4 k-mesh, bands at 1 k-point): 21 s on 16 vCPUs (Intel Xeon).", "HSE06 single point, 4 runs (cell with vacuum): from 2.0 min (24 atoms, 4 k-points) to 28 min (48 atoms, 6 k-points) on 16 vCPUs (AMD EPYC), summing to 74 min.", "Together these used 33 vCPU-hours.", "These runs were for 6 cuts of its faces together."]}}